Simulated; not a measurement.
{"formula": "Sr2CaAu", "space_group": "Cmcm", "property": "optical response and colour of a metal", "method": {"name": "r²SCAN", "program": "dft", "known_error": "In our tests on 21 metals, its reflectance near 633 nm missed the measured one by 4 percentage points in the median, but by 19 to 28 in copper, TiN and AuAl₂, and in an earlier test by 38 in VN."}, "notes": ["The spectrum is that of independent particles, without local fields or spin–orbit coupling. The free electrons' damping isn't calculated, but taken as 0.1 eV. The transitions between bands are smeared by 0.1 eV, and their lifetimes, which would smooth peaks and dips, are left out.", "A reflectance is a flat surface's at normal incidence, and the colour is that of its mirror reflection in daylight. They and ε are means over polarisations. The film is free-standing and has that mean ε, and the sunlight is AM1.5G. The sphere is far smaller than the wavelength, and a value for a range is a mean over photon energy. The dip is the lowest clear local minimum from 390 to 750 nm, and its place is only rough.", "r²SCAN puts the filled d bands of Au too high, so any transitions from them begin too low, in a true metal by some tenths of an eV.", "The lowest plasmon is taken as the first energy at which ε₁ rises through zero with an ε₂ under 2, or under 5 if that zero is sharp. The strongest peak of energy loss can lie far higher."], "values": {"unscreened_plasma_energy_of_free_electrons_eV": 3.15, "least_unscreened_plasma_energy_over_polarisations_eV": 2.5, "polarisation_of_plasmon_and_onset": "along b", "lowest_plasmon_eV": 3.62, "interband_onset_eV": null, "width_of_clear_window_above_plasmon_eV": 0.0, "reflectance_percent": {"450 nm": 59, "550 nm": 68, "633 nm": 68, "650 nm": 68}, "permittivity_at_633_nm": {"ε1": -8.9, "ε2": 8.0}, "dip_in_reflectance": {"wavelength_nm": 740, "reflectance_percent": 64}, "interband_ε2": {"0.5 eV": 51, "0.75 eV": 45, "1 eV": 28, "1.25 eV": 15, "1.5 eV": 10, "2 eV": 7.2, "3 eV": 2.2, "5 eV": 3.3}, "plasmonic_quality_−ε1/ε2_at_633_nm": 1.1, "colour_CIELAB": {"L*": 86, "a*": -1, "b*": 7, "C*": 7}, "sunlight_absorbed_by_an_opaque_piece_percent": 33, "daylight_through_a_10_nm_film_percent": 55, "width_of_hyperbolic_range_eV": 0.0, "absorption_of_a_small_sphere_in_water_um2_per_um3": {"400 to 700 nm": 65, "700 to 1350 nm": 7.4}, "mean_interband_ε2_from_800_to_2500_nm": 28}, "structure": {"cell": {"a": 4.222, "b": 14.047, "c": 10.41}, "sites": [["Sr", "8f", 0, 0.1425, 0.0683], ["Ca", "4c", 0, 0.4122, 0.25], ["Au", "4c", 0, 0.76, 0.25]], "relaxed_in": "r²SCAN", "starting_structure": "a calculated one from the Alexandria database"}, "ground_state": {"method": "r²SCAN", "program": "dft", "energy_above_hull_meV_per_atom": 25, "magnetic_order": "none"}, "notes_on_the_results": {"notes": ["The free electrons' plasma energy is 3.15 eV (2.5 along a, 3.4 along b and 3.4 along c). The plasmon is given for light polarised along b, where the crystal conducts best. With the transitions between bands, the lowest plasmon lies at 3.62 eV, where that polarisation's ε₁ rises through zero and ε₂, with the free electrons' part, is 1.3. By axis, the lowest plasmons are: 3.67 eV along a, 3.62 eV along b and 3.98 eV along c.", "Up to 8 eV, the mean ε₂ of the transitions between bands has a local peak of 3.3 at 5.1 eV. For light polarised along b, the ε₂ of the transitions between bands is already over 1 at 0.3 eV, the lowest energy that is looked at, so no onset is given. It is over 1 at the plasmon, so no clear window, in which it would stay under 1, opens there.", "At 633 nm, depending on the polarisation, it reflects 67% along a, 71% along b and 67% along c, a contrast of 5 points by the unrounded values.", "Between 0.5 and 5 eV, a small sphere of it in water absorbs with its most prominent peak at 3.02 eV, where its cross-section for each volume is 122 μm² per μm³ and ε is −3.0 + 2.4i for the polarisation that absorbs most. The sphere's plasmon needs ε₁ near −3.5 and a small ε₂.", "From 5.26 eV to 6.15 eV, ε₁ is negative for one polarisation and positive for another, and that is the widest of several such stretches. But to count as hyperbolic it has to be larger in size than ε₂ in both, and no such range is 0.05 eV wide. Within that stretch it comes nearest at 5.88 eV, where ε is −0.36 + 2.9i along a, 0.48 + 3.5i along b and 0.31 + 2.8i along c.", "The remaining notes are on the crystal's structure and ground state.", "Another structure of this formula, one from Alexandria in space group Pnma, lies 15 meV per atom below the crystal."]}, "run_times": {"this_property": ["r²SCAN single point with independent-particle optics (8 atoms, 240 k-points, 120-point k-mesh for the optics, 161 bands, k·p interpolation between the k-points): 2.3 min on 4 vCPUs (AMD EPYC)."]}}